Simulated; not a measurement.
{"fragment": "Al(N(CH3)2)(dmap)", "formula": "AlC7H18N2O", "abbreviations": {"dmap": "1-dimethylamino-2-propoxide, C5H12NO"}, "face": "θ-CuAl₂(101)", "about": "Part of a network of reactions for the thermal atomic layer deposition of CuAl2 on itself. The slab was cut from the crystal at rev-vdW-DF2's lattice (a = 6.044, c = 4.870 Å), and is 6.3 Å thick, with its lowest 42% of atoms held and Al and Cu outermost. In rev-vdW-DF2 its surface energy is 20% above that of the lowest face that was tried, (001), at chemical potentials midway between those of the film's equilibria with its two neighbouring solids. In rev-vdW-DF2's tests of this slab with Cl, CO and an adatom, a finer k-mesh than the energies' moved an energy of adsorption by up to 0.03 eV (2.5%), a wider cell (where the site was the same) by 0.01 eV (1.1%), and more held layers by 0.11 eV (10.4%), where the percentages are of those energies' mean size. By rev-vdW-DF2's static energies this ending would take up more Al even at the film's Al-poor limit, so a lone fragment here binds to a face that would probably be partly covered. The film is taken to be this form of the crystal, though it may grow in another, or be amorphous.", "method": "Plane-wave PAW DFT. rev-vdW-DF2 made the structures and vibrations, from starts that learned potentials proposed, and r²SCAN+rVV10, optB88-vdW and RPBE are single points on those structures. optB88-vdW is close kin to rev-vdW-DF2, so their agreement shows little, and RPBE has no dispersion, so it binds large fragments too weakly. A star marks what is adsorbed. Each fragment is alone in its cell on a clean face, where a film that grows is crowded and rough. Energies are electronic, with no zero-point energy unless they say so. The slab is Al64Cu32, with its lowest 40 atoms held, in a cell of 1.88 nm² by 25 Å, with a dipole correction. Its k-mesh is 2×2 shifted for structures and 2×2 shifted for energies, which are extrapolated from a Gaussian smearing of 0.2 eV. Each energy had a search for lower electronic states. rev-vdW-DF2's also tested for a magnet, and the other methods have spin only where it found one. Free molecules and solids were relaxed in rev-vdW-DF2 too, in cells and meshes of their own, and each method has one cutoff for them and the slab. Atoms count as bonded within 1.22 times the sum of their covalent radii plus 0.1 Å, and hollows of different stacking aren't told apart. Wavenumbers are with the slab held still, so by the reduced mass the stretch of a bond to one of its atoms is too low, by up to about half where that atom is much the lighter.", "search": "The learned potential PET-MAD relaxed 112 starts, which were made by docking it at random sites. It then tried 96 changes to the lowest. Another learned potential relaxed 144 more starts. DFT relaxed 5 of the proposed structures. Its state came from none of those searches' starts, but from a second search or a saddle's descent.", "known_errors": ["Against 9 binding energies of H, O and small molecules on Ru, Rh and Ir, derived from measurements, the mean absolute error was 0.33 eV (29% of the mean size) in rev-vdW-DF2, 0.49 (43%) in r²SCAN+rVV10, 0.33 (29%) in optB88-vdW and 0.29 (25%) in RPBE. In rev-vdW-DF2, all of them were too strong. RPBE's error is mostly that of NH₃ and two alkanes, which it binds too weakly or not at all. In rev-vdW-DF2, 7 differences between them of over 0.2 eV (0.61 on average) were 25% off, and 100% had the right sign. So rev-vdW-DF2 missed our pass mark (0.2 eV and 25%, with differences under 50% off and 85% right in sign). Trends between faces are barely tested. No measured case had a halogen, a precursor or a large ligand, or was on Mo or a compound.", "In all 26 whole reactions that were checked against tabulated enthalpies (of metal halides, carbonyls and RuO₄), all four methods put the way from the gaseous precursor to the film too far uphill, by a mean 1.6 to 1.9 eV a molecule (47% to 57% of the mean size). Their spread doesn't show this error, and how it's shared among the steps is unknown.", "A random 75 early fragments were searched again, about three times as hard and from another seed. In rev-vdW-DF2 that found a state over 0.1 eV lower (3% of a mean formation energy) in 6 of them, by at most 0.8 eV. The larger ones among them had had about 50 to 65 starts on PET-MAD, where later ones have 112."], "formation_energy_eV": {"reaction": "Al(solid) + 7 CH4(g) + H2O(g) + 2 NH3(g) → Al(N(CH3)2)(dmap)* + 9 H2(g)", "rev-vdW-DF2": 2.8, "r²SCAN+rVV10": 3.26, "optB88-vdW": 2.44, "RPBE": 6.26, "range": "3.82 eV, 104% of their mean size (0.82 eV without RPBE)", "signs": "agree"}, "in_rev-vdW-DF2": {"bonded": "Al to 1 Al and 1 Cu; O to 1 Al; N to 1 Al", "bonds_to_the_slab_Å": {"Al1–Cu(s)": [2.34], "Al1–Al(s)": [2.79], "O8–Al(s)": [1.96], "N25–Al(s)": [2.12]}, "own_bonds_Å": {"C2–C6": 1.52, "Al1–O8": 1.86, "C6–O8": 1.46, "C6–C9": 1.53, "Al1–N12": 2.07, "C9–N12": 1.49, "N12–C13": 1.49, "N12–C17": 1.48, "Al1–N25": 1.95, "C21–N25": 1.48, "N25–C26": 1.48}, "bader_charge_e": 0.18, "bader_charges_e": {"Al1": 2.07, "C2": 0.02, "C6": 0.45, "O8": -1.43, "C9": 0.28, "N12": -1.13, "C13": 0.25, "C17": 0.3, "C21": 0.29, "N25": -1.49, "C26": 0.28}, "work_function_eV": {"clean": 4.58, "with_it": 3.06}, "d_band_centre_of_the_bonded_atoms_when_clean_eV": -3.3, "largest_move_of_a_slab_atom_Å": 0.61, "poses_and_their_eV_above_it_on_the_structures_mesh": [["Al to 1 Al and 1 Cu; O to 1 Al; N to 1 Al", 0.0], ["Al to 1 Al and 1 Cu; O to 1 Al; N to 1 Al", 0.11], ["Al to 1 Al and 1 Cu; O to 1 Al; N to 1 Al", 0.15], ["Al to 2 Al and 1 Cu; O to 1 Al; N to 1 Al", 0.21]], "structure_Å": "Al1 0.00 0.00 1.59; C2 -3.56 0.73 3.37; H3 -3.11 1.70 3.62; H4 -4.34 0.90 2.61; H5 -4.04 0.32 4.27; C6 -2.52 -0.24 2.85; H7 -3.02 -1.18 2.54; O8 -1.84 0.29 1.67; C9 -1.45 -0.53 3.89; H10 -1.85 -1.15 4.71; H11 -1.10 0.43 4.32; N12 -0.27 -1.19 3.26; C13 -0.60 -2.59 2.89; H14 -0.91 -3.15 3.79; H15 0.28 -3.07 2.43; H16 -1.42 -2.62 2.15; C17 0.89 -1.20 4.18; H18 1.77 -1.60 3.64; H19 1.11 -0.18 4.52; H20 0.68 -1.84 5.05; C21 0.00 2.73 2.80; H22 -1.02 2.75 2.39; H23 0.44 3.73 2.63; H24 -0.05 2.55 3.89; N25 0.80 1.69 2.13; C26 2.17 1.68 2.69; H27 2.68 2.64 2.49; H28 2.77 0.88 2.24; H29 2.15 1.54 3.79; Cu(s) 1.24 -0.55 -0.32; Al(s) 1.13 2.04 0.07; Al(s) -2.84 0.53 0.01"}, "run_times": ["a search for a fragment's poses with the learned potential PET-MAD (125 atoms): 915 s on 16 vCPUs (AMD EPYC).", "relaxations with a learned potential, and not DFT (125 atoms): 26 s on one shared H100.", "rev-vdW-DF2 relaxation of a slab, 6 runs (96 to 125 atoms): 142 to 1,035 s each on 16 vCPUs (AMD EPYC, Intel Xeon).", "rev-vdW-DF2 single point on a slab, with a search for lower electronic states, 3 runs (96 to 125 atoms): 40 to 271 s each on 16 vCPUs (Intel Xeon).", "r²SCAN+rVV10 single point on a slab, with a search for lower electronic states, 2 runs (96 to 125 atoms): 104 to 136 s each on 16 vCPUs (AMD EPYC, Intel Xeon).", "optB88-vdW single point on a slab, with a search for lower electronic states, 2 runs (96 to 125 atoms): 31 to 191 s each on 16 vCPUs (AMD EPYC, Intel Xeon).", "RPBE single point on a slab, with a search for lower electronic states, 2 runs (96 to 125 atoms): 27 to 83 s each on 16 vCPUs (AMD EPYC, Intel Xeon).", "rev-vdW-DF2 force constants of an adsorbate by finite differences in the DFT code, 5 runs (125 atoms): 801 to 1,839 s each on 16 vCPUs (AMD EPYC, Intel Xeon)."]}